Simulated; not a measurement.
{"formula": "YbBO3", "space_group": "R-3c", "property": "a calculation that gave no result", "of": {"calculation": "harmonic phonons", "settings": {"functional": "r2SCAN", "listed": true}}, "method": {"name": "harmonic phonons, for the crystal as relaxed in r²SCAN", "program": "dft"}, "notes": ["The remaining notes are on the crystal's structure and ground state.", "The measured crystal that matches it was made under high pressure, and may be only metastable at normal pressure.", "A real form can lie above another if it is made at high pressure or temperature. DFT can also misrank two forms, as r²SCAN puts rutile above anatase, and hcp Co above bcc.", "r²SCAN binds trivalent Yb too weakly, by about 0.6 eV for each Yb atom beyond its usual error, and divalent YbCl₂ by 0.4, in our tests against measurement. It also puts Yb's filled 4f levels too high, which narrows the gap of a compound of divalent Yb or closes it.", "Beside the open 4f shell of trivalent Ce, Eu or Yb, the gap in r²SCAN usually opens at the 4f levels, and was 4 to 8 times too narrow in our tests on five oxides.", "r²SCAN can choose the wrong magnetic order, or give one to a crystal that really has none."], "caution": "Some of these results are doubtful; see the notes after them.", "structure": {"cell": {"a": 4.923, "c": 16.308}, "sites": [["Yb", "6b", 0, 0, 0], ["B", "6a", 0, 0, 0.25], ["O", "18e", 0.2798, 0, 0.25]], "relaxed_in": "r²SCAN", "starting_structure": "a calculated one from the Materials Project"}, "ground_state": {"method": "r²SCAN", "program": "dft", "energy_above_hull_meV_per_atom": 35, "magnetic_order": "antiferromagnetic", "kind_of_order_is_decided_in_this_method": false}, "notes_on_the_results": {"notes": ["The spectrum isn't settled, since shifts of the atoms by about 0.003 Å changed the energy or the moments by more than harmonic forces allow.", "The remaining notes are on the crystal's structure and ground state.", "The crystal lies 35 meV per atom above another structure of this formula, one built by analogy with a form of ErBO₃, in space group C2/c.", "The magnetic order is undecided, since the lowest states are too close to rank with confidence.", "The gap depends on the order: in r²SCAN and on the same k-points, another state, with a net moment of 1.0 μB per formula unit, has a gap that is 0.16 eV narrower.", "In its magnetic order, a distortion strains the crystal by up to 1.0% and shifts atoms by up to 0.02 Å, which is averaged out in the structure that is given."]}, "run_times": {"this_calculation": ["r²SCAN single point, 6 runs (20 atoms, 240 k-points, spin-polarised): 8.6 to 68 min each on 16 vCPUs (Intel Xeon), summing to 4.4 h.", "r²SCAN single point, 27 runs (spin-polarised): from 8.0 min (20 atoms, 240 k-points) to 24 min (40 atoms, 120 k-points) on 32 vCPUs (Intel Xeon), summing to 5.6 h.", "r²SCAN single point, with its SCF unconverged, 70 runs (spin-polarised): from 12 min (20 atoms, 240 k-points) to 59 min (40 atoms, 120 k-points) on 16 vCPUs, summing to 37 h.", "Together these used 842 vCPU-hours."]}}